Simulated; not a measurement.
{"material": "amorphous Hf₄₈Ti₁₉Ta₁₈Si₁₅ oxide", "family": "amorphous high-κ oxides", "design": {"base": "Hf", "second": "Si", "second_percent": 15, "third": "Ti", "third_percent": 19, "fourth": "Ta", "fourth_percent": 18, "nitrogen": 0}, "nominal_atomic_percent": {"Hf": 15.53, "O": 67.64, "Si": 4.85, "Ta": 5.83, "Ti": 6.15}, "method": "One cell of this glass, which learned potentials quenched from the melt and DFT then relaxed. One cell's values scatter about the glass's. Springs kept the hot anions from pairing. So fast a quench leaves more disorder than a real glass has, and the composition may really crystallise or unmix. VASP then calculated the cells in r²SCAN+rVV10 at one k-point, without spin. A cell counts as relaxed if no force is over 0.15 eV/Å. A learned potential proposes how the ions follow a strain or a field, and directions in which it slides are pinned. That can leave one cell's modulus a fifth too high. The moduli are Voigt's averages, an upper bound. Neighbours are counted within 1.32 times the cation's usual distance to its three nearest anions, and their means are over the cations. The mean bond length averages each kind of bond's median. The formation energy is from the elements' crystals and molecules, whose runs had their own cutoff and k-meshes, with no correction. The electrons' responses are plain r²SCAN's. The spectrum is of independent electrons on a finer mesh, with the empty bands raised by HSE06's shift. Tauc's line is fitted where α is 30,000 to 200,000 per cm, and no gap is given where it ends well below the cells' lowest transitions. The index is at 633 nm, from ε∞ in a finite field, with that spectrum's dispersion.", "check_against_measurements": {"summary": "Against measurements on dense films and bulk glasses of oxides and oxynitrides, this method's mean error, and its root-mean-square error in a change, were: density 1% low and 5% (45 cases); Young's modulus 18% low and 21% (29 cases); index 1% high and 3% (34 cases); dielectric constant κ 3% low and 37% (76 cases); Tauc gap 13% low and 23% (31 cases, and 1 with no value). Over amorphous materials of all sorts, they were 1% high and 2% for 50 bond lengths, and 1% high and 13% for 53 coordination numbers. No formation energy or thermal conductivity was compared.", "properties": {"density": {"bar": "met", "least_change_taken_as_resolved": "12%"}, "Young's modulus": {"bar": "missed, with an error in a change of 21% (23% among films), against a bar of 11% and 64% for predicting no change", "least_change_taken_as_resolved": "26%"}, "refractive index": {"bar": "missed, with an error in a change of 4.1% among films, against a bar of 3.5% and 19% for predicting no change", "least_change_taken_as_resolved": "7%"}, "dielectric constant κ": {"bar": "missed, with an error in a change of 37% (45% among films), against a bar of 15% and 90% for predicting no change", "least_change_taken_as_resolved": "57%"}, "Tauc gap": {"bar": "missed, with an error in a change of 23%, against a bar of 9% and 39% for predicting no change", "least_change_taken_as_resolved": "26%"}, "mean bond length": {"bar": "missed, with an error in a change of 2.7% among films, against a bar of 2% and 22% for predicting no change", "least_change_taken_as_resolved": "4%"}, "mean coordination number": {"bar": "missed, with an error in a change of 13% (15% among films), against a bar of 10% and 69% for predicting no change", "least_change_taken_as_resolved": "17%"}}}, "atoms_in_the_cell": {"Hf": 15, "O": 67, "Si": 5, "Ta": 6, "Ti": 6}, "density_g_per_cm3": 6.695, "youngs_modulus_gpa": 110.933, "mean_coordination": 5.562, "mean_bond_length_angstrom": 1.985, "formation_energy_ev_per_atom": -3.349, "static_dielectric_constant": 15.327, "refractive_index": 2.01, "tauc_gap_ev": 4.651, "bulk_modulus_gpa": 92.651, "shear_modulus_gpa": 42.652, "electronic_dielectric_constant": 3.902, "hse06_gap_between_levels_at_gamma_ev": 4.759, "failures": [], "structure_from_the_learned_potential": {"cubic_cell_side_angstrom": 10.95, "positions_angstrom": {"Hf": [[8.542, 1.602, 6.868], [7.859, 9.532, 1.73], [2.41, 7.642, 0.798], [7.205, 4.211, 7.801], [1.908, 4.717, 10.769], [2.617, 0.048, 5.07], [6.479, 9.69, 5.098], [6.225, 6.144, 5.133], [3.49, 3.802, 5.868], [0.65, 5.999, 6.237], [9.191, 7.38, 4.166], [4.517, 10.634, 10.315], [3.204, 2.652, 2.42], [10.453, 8.969, 10.947], [5.561, 4.29, 0.276]], "O": [[6.339, 1.22, 10.361], [6.343, 8.332, 1.529], [0.147, 1.531, 9.361], [7.052, 0.767, 5.381], [3.084, 5.486, 7.058], [2.735, 6.329, 10.251], [3.883, 3.666, 3.927], [5.26, 9.567, 3.567], [5.753, 6.258, 3.233], [0.768, 0.624, 4.018], [7.569, 4.579, 0.284], [7.454, 7.921, 5.034], [3.905, 1.73, 10.097], [8.341, 0.059, 8.016], [3.328, 9.553, 0.654], [5.547, 2.668, 1.558], [8.625, 5.572, 8.884], [9.833, 5.037, 1.81], [3.473, 3.952, 0.807], [6.339, 9.427, 7.164], [2.31, 9.617, 3.515], [10.118, 10.35, 1.691], [5.953, 9.409, 9.754], [1.45, 5.756, 1.585], [8.216, 3.639, 6.034], [5.482, 4.545, 6.09], [10.739, 2.294, 6.731], [7.965, 10.128, 3.701], [10.902, 6.209, 4.179], [4.891, 7.526, 5.76], [1.835, 1.676, 0.922], [7.669, 2.939, 3.538], [1.379, 4.227, 5.449], [6.657, 2.243, 7.567], [1.911, 3.325, 9.294], [5.231, 6.148, 0.672], [0.213, 4.809, 7.763], [10.093, 3.771, 4.185], [8.125, 5.526, 4.281], [2.309, 1.982, 5.452], [9.803, 7.106, 10.808], [9.485, 1.375, 4.855], [5.686, 3.99, 9.239], [8.419, 8.156, 8.401], [3.863, 7.757, 2.224], [10.482, 8.974, 4.419], [1.643, 10.247, 6.662], [8.93, 7.964, 2.337], [1.399, 7.578, 7.617], [7.557, 0.807, 1.858], [7.216, 6.154, 7.034], [8.482, 9.64, 10.721], [10.628, 9.713, 8.966], [9.7, 6.791, 6.496], [2.424, 10.725, 9.394], [1.369, 8.5, 10.21], [10.726, 4.282, 10.363], [8.897, 3.043, 8.417], [2.14, 7.2, 5.249], [4.413, 10.374, 5.857], [3.937, 2.625, 7.41], [1.279, 3.256, 3.027], [0.783, 8.48, 1.714], [3.566, 0.789, 3.204], [5.182, 0.076, 1.291], [3.714, 8.818, 7.918], [4.795, 0.256, 8.296]], "Si": [[4.815, 9.91, 7.375], [8.589, 6.746, 7.705], [6.258, 1.306, 1.017], [8.486, 3.959, 4.463], [5.355, 7.129, 1.954]], "Ta": [[0.443, 2.443, 4.926], [1.365, 9.367, 8.372], [9.265, 5.329, 10.94], [3.264, 7.273, 6.662], [1.895, 1.547, 10.054], [0.378, 9.853, 3.082]], "Ti": [[10.756, 3.237, 8.53], [0.341, 4.944, 2.88], [5.102, 2.141, 8.603], [7.998, 1.111, 3.85], [7.605, 9.655, 8.985], [3.96, 9.972, 2.454]]}}, "structure_relaxed_by_dft": {"cubic_cell_side_angstrom": 10.929, "positions_angstrom": {"Hf": [[8.529, 1.604, 6.853], [7.826, 9.523, 1.721], [2.403, 7.613, 0.797], [7.182, 4.214, 7.792], [1.879, 4.722, 10.722], [2.629, 0.049, 5.056], [6.472, 9.664, 5.098], [6.223, 6.136, 5.122], [3.483, 3.791, 5.856], [0.665, 5.988, 6.225], [9.191, 7.367, 4.15], [4.511, 10.609, 10.294], [3.212, 2.644, 2.408], [10.439, 8.962, 0.006], [5.514, 4.284, 0.265]], "O": [[6.335, 1.234, 10.332], [6.32, 8.307, 1.53], [0.14, 1.518, 9.366], [7.046, 0.764, 5.387], [3.045, 5.474, 7.032], [2.723, 6.321, 10.202], [3.869, 3.67, 3.915], [5.254, 9.551, 3.569], [5.736, 6.226, 3.22], [0.765, 0.63, 4.017], [7.518, 4.6, 0.29], [7.451, 7.905, 5.015], [3.902, 1.735, 10.086], [8.333, 0.057, 7.998], [3.341, 9.519, 0.65], [5.514, 2.669, 1.559], [8.616, 5.552, 8.866], [9.81, 5.019, 1.816], [3.437, 3.946, 0.792], [6.344, 9.401, 7.162], [2.31, 9.601, 3.511], [10.099, 10.337, 1.678], [5.947, 9.388, 9.744], [1.442, 5.758, 1.563], [8.204, 3.627, 6.031], [5.475, 4.539, 6.09], [10.72, 2.281, 6.734], [7.937, 10.115, 3.694], [10.895, 6.191, 4.169], [4.895, 7.528, 5.739], [1.844, 1.608, 0.949], [7.644, 2.931, 3.534], [1.381, 4.215, 5.426], [6.644, 2.241, 7.551], [1.9, 3.311, 9.271], [5.165, 6.144, 0.657], [0.209, 4.789, 7.738], [10.077, 3.76, 4.183], [8.115, 5.52, 4.274], [2.312, 1.978, 5.448], [9.795, 7.088, 10.79], [9.469, 1.377, 4.846], [5.658, 3.989, 9.21], [8.418, 8.138, 8.386], [3.842, 7.751, 2.242], [10.462, 8.962, 4.427], [1.65, 10.226, 6.647], [8.915, 7.963, 2.32], [1.394, 7.563, 7.589], [7.547, 0.817, 1.85], [7.215, 6.143, 7.01], [8.466, 9.614, 10.7], [10.598, 9.699, 8.949], [9.696, 6.775, 6.477], [2.428, 10.711, 9.371], [1.377, 8.49, 10.192], [10.692, 4.268, 10.347], [8.87, 3.03, 8.414], [2.148, 7.202, 5.218], [4.411, 10.344, 5.854], [3.916, 2.614, 7.396], [1.283, 3.252, 3.003], [0.784, 8.459, 1.713], [3.569, 0.79, 3.211], [5.177, 0.085, 1.287], [3.708, 8.8, 7.926], [4.796, 0.256, 8.285]], "Si": [[4.817, 9.881, 7.374], [8.588, 6.728, 7.687], [6.248, 1.319, 1.013], [8.47, 3.953, 4.458], [5.325, 7.107, 1.952]], "Ta": [[0.442, 2.435, 4.921], [1.36, 9.349, 8.356], [9.231, 5.321, 10.925], [3.264, 7.268, 6.645], [1.896, 1.535, 10.049], [0.381, 9.836, 3.076]], "Ti": [[10.728, 3.218, 8.521], [0.352, 4.928, 2.87], [5.097, 2.141, 8.583], [7.977, 1.112, 3.844], [7.602, 9.635, 8.968], [3.959, 9.947, 2.443]]}}, "run_times": ["melt and quench on the learned potential PET-MAD-S 1.6 (with VASP's single points, to correct its pressure), 6 runs (99 to 102 atoms): 5,810 to 8,485 s each on 4 vCPUs (AMD EPYC).", "r²SCAN+rVV10 relaxation in VASP, 6 runs (99 to 102 atoms): 417 to 1,725 s each on 16 vCPUs (AMD EPYC, Intel Xeon).", "r²SCAN response to a field in VASP, 4 runs (99 to 102 atoms): 1,470 to 3,064 s each on 16 vCPUs (AMD EPYC, Intel Xeon).", "r²SCAN+rVV10 force constants in VASP, 4 runs (99 to 102 atoms): 633 to 1,014 s each on 16 vCPUs (Intel Xeon).", "r²SCAN+rVV10 elastic constants in VASP, 6 runs (99 to 102 atoms): 1,276 to 3,030 s each on 16 vCPUs (AMD EPYC, Intel Xeon).", "HSE06 levels in VASP, 4 runs (99 to 102 atoms): 196 to 239 s each on 16 vCPUs (AMD EPYC, Intel Xeon).", "r²SCAN optical spectrum in VASP, 4 runs (99 to 102 atoms): 761 to 959 s each on 16 vCPUs (AMD EPYC).", "r²SCAN response to a field in VASP (again, by damped steps, as the Born charges had missed their sum rule) (102 atoms): 4,644 s on 16 vCPUs (AMD EPYC)."]}